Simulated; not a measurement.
{"formula": "EuAl2As2O7", "space_group": "R32", "property": "Mössbauer parameters", "of": {"nucleus": "151Eu"}, "method": {"name": "r²SCAN", "program": "dft", "known_error": "In our tests its isomer shifts missed 26 measured ones by 1.3 mm/s on average, of a range of 14."}, "notes": ["The parameters are for atoms at rest. Velocities are for the γ ray of 21.54 keV. The coupling is eQVzz, for the ground level's tabulated quadrupole moment Q of +903 mb (Stone, IAEA, INDC(NDS)-0833, 2021).", "The isomer shift is against EuF₃, from the density at the nucleus by a straight line that is fitted to the measured shifts of 26 sites. It spreads the shifts of Eu(II) about half as widely again as they are measured. For Eu(III) it has held only in oxides and a fluoride. Beside Cl and Br, r²SCAN left that ion partly divalent, and its shift 4 mm/s too low. We haven't compared this nucleus's calculated couplings with measured ones.", "Spin–orbit coupling is left out, which can move the gradients at and beside Eu. In our tests it moved some heavy elements' by next to nothing, and Bi's in Bi₂Se₃ by over half.", "The gradients are those of the magnetic state, whose order, uneven filling of the orbitals or slight distortion can give a site a gradient or an asymmetry that the structure's symmetry forbids.", "The line was fitted to shifts from −13.6 to +0.8 mm/s, so one outside that range may be further off.", "The remaining notes are on the crystal's structure and ground state.", "r²SCAN can make the volume of a compound of divalent Eu 5% too small.", "r²SCAN puts europium's filled 4f states too high, so the real gap may be much wider than r²SCAN's.", "r²SCAN can choose the wrong magnetic order, or give one to a crystal that really has none."], "caution": "The crystal's structure or ground state is in some doubt; see the notes after the results.", "values": {"sites": {"Eu": {"isomer_shift_mm_per_s": -14.6, "quadrupole_coupling_mm_per_s": -7.6, "Vzz_1e21_V_per_m2": -6.05, "asymmetry": 0, "Vzz_axis": "along c"}}}, "structure": {"cell": {"a": 5.196, "c": 23.513}, "sites": [["Eu", "3a", 0, 0, 0], ["Al", "6c", 0, 0, 0.428], ["As", "6c", 0, 0, 0.2285], ["O", "3b", 0, 0, 0.5], ["O", "18f", 0.0124, 0.4038, 0.9337]], "relaxed_in": "r²SCAN", "starting_structure": "a calculated one from the Open Quantum Materials Database"}, "ground_state": {"method": "r²SCAN", "program": "dft", "energy_above_hull_meV_per_atom": 40, "magnetic_order": "ferromagnetic", "kind_of_order_is_decided_in_this_method": false}, "notes_on_the_results": {"notes": ["No hyperfine field is given, since in our tests at Eu and Gd its contact part was 3 to 8 times the whole measured field.", "The remaining notes are on the crystal's structure and ground state.", "The magnetic order is undecided, since the lowest states are too close to rank with confidence."]}, "run_times": {"this_property": ["r²SCAN single point with electric field gradients (12 atoms, 196 k-points, spin-polarised): 77 s on 4 vCPUs (Intel Xeon)."]}}